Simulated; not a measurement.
{"formula": "Mn3Co4Al", "space_group": "I4/mmm", "property": "magnetocrystalline anisotropy and orbital moments", "method": {"name": "r²SCAN with spin–orbit coupling, in the projected form, by second variation, summed by tetrahedra, without the spins' canting", "program": "dft", "known_error": "On 20 ferromagnetic metals in our tests, given their measured structures and orders, it had the measured easy direction for 16 and the anisotropy constant within a factor of two for 10, but another order can reverse its sign. r²SCAN has no unique form for spins that can tilt. On 60 random magnets with small cells, in the DFT code but with smearing, older PAW data and coarser k-meshes, the spin–orbit part in its multicollinear form, which we trust less, differed from the projected form's by a median of 21%, and had the other sign for 6."}, "notes": ["These values belong to the calculated collinear order, which may well not be the real one, and another order would have others.", "The anisotropy is for 0 K, and includes the dipolar energy. We haven't tested the orbital moments against measurements.", "An element's sites are numbered as they come in the structure.", "The remaining notes are on the crystal's structure and ground state.", "r²SCAN puts the magnetic metals Cr, Fe and Co too low in energy beside many of their compounds, so one that has been made can seem unstable, most of all where that element is among its competing phases.", "r²SCAN can give a metal moments that are too large, or that the real one lacks, and can choose the wrong order.", "r²SCAN's large moments on Mn made several metals' volumes over 5% too large in our tests."], "structure": {"cell": {"a": 4, "c": 11.385}, "sites": [["Mn", "2a", 0, 0, 0], ["Mn", "4e", 0, 0, 0.2507], ["Co", "8g", 0, 0.5, 0.1279], ["Al", "2b", 0, 0, 0.5]], "relaxed_in": "r²SCAN", "starting_structure": "a calculated one from the Alexandria database"}, "values": {"anisotropy_constant_MJ_per_m3": -0.23, "anisotropy_energy_meV_per_magnetic_atom": -0.019, "easy_plane_at_right_angles_to": "c", "direction_is_clear_of_the_k_point_error": true, "field_that_turns_it_out_of_the_plane_T": 0.38, "spin_magnetisation_T": 1.54, "orbital_moments_μB": {"spins along c": {"Mn1": 0.016, "Mn2": 0.016, "Co": 0.021}, "spins along a": {"Mn1": 0.018, "Mn2": 0.011, "Co": 0.02}}}, "ground_state": {"method": "r²SCAN", "program": "dft", "energy_above_hull_meV_per_atom": 45, "magnetic_order": "ferromagnetic"}, "notes_on_the_results": {"notes": ["Spin–orbit coupling is added to the collinear state by second variation. In r²SCAN the spin moments within atomic spheres are Mn1 3.02, Mn2 2.86, Co 1.01, Al −0.12 μB. The magnetic atoms are taken to be those of Mn1, Mn2 and Co.", "The spins lie in the plane at right angles to c. Along c they cost 0.0191 meV per magnetic atom more, so K = −0.235 MJ/m³, to within about 0.053 from the k-points and how they are summed.", "In meV per magnetic atom, the energy along a less that along c is made of −0.0080 from spin–orbit coupling in second variation with smearing, −0.0086 from removing the smearing and −0.0025 from the dipolar fields between the atoms (without a sample's shape). Half the change in each element's spin–orbit energy is Mn −0.0131, Co +0.0050, Al +0.0001. That splits what two elements cause together equally between them, and would add up to the first part if second order were exact. The shares leave out what removing the smearing adds, so they are at best a rough guide to which element causes the anisotropy.", "Orbital moments are means over a site's atoms, projected on orthogonalised (Löwdin) atomic orbitals, in second variation, and positive where parallel to the atom's spin.", "As a magnet it has no easy axis, and so no magnetic hardness.", "The dipolar part is summed over the spin density of the run without spin–orbit coupling. It leaves out each atom's field on itself, taking an atom to be all the points that lie nearest to it. With touching spheres as the atoms, it would be −0.0026 meV per magnetic atom, in place of −0.0025.", "In its projected form, r²SCAN sees the spin density only along the direction that is being tested, so a tilt of the spins away from that direction has no exchange field. Symmetry lets the spins cant when they lie along some of these directions. The projected form leaves out the energy of that canting, which can exceed the whole anisotropy, and reverse its sign.", "The finest k-mesh has 4,096 points. The directions' energies are summed on it by tetrahedra, which have no smearing but converge more slowly with the k-mesh. The density, the spin and orbital moments and the elements' shares have a Gaussian smearing of 0.1 eV. The PAW data and the cutoff, of 561 eV, are the defaults of the DFT code."]}, "run_times": {"this_property": ["r²SCAN single point (8 atoms, 512 k-points, spin-polarised): 11 s on 4 vCPUs (Intel Xeon).", "NumPy and SciPy, dipolar sum over the spin density: 2 s on 4 vCPUs (Intel Xeon).", "r²SCAN single point with force-theorem magnetic anisotropy, continued from the converged state, 2 runs (8 atoms, 512 k-points, spin-polarised): 42 s and 2.0 min (4,096-point k-mesh for the non-self-consistent bands) on 4 vCPUs (Intel Xeon).", "Together these used 12 vCPU-minutes."]}}